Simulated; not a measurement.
{"formula": "Ti12In3Al", "space_group": "P4/mmm", "property": "orbital make-up of the electronic states", "method": {"name": "r²SCAN, with Löwdin's projections of the states", "program": "our DFT code", "known_error": "In our tests on 61 crystals, our DFT code and VASP agreed within 0.05 eV on a centre and 1 point on a share nine times in ten, but another choice of orbitals often changes a share by 10 to 60% of itself, and typically moves a centre by 0.1 eV, or by 0.3 for an early metal's d and 0.7 for a metal's p."}, "notes": ["Our DFT code projects the states on free atoms' orbitals, made orthogonal by Löwdin's method, and our own script averages over energy, so counts and shares are approximate.", "A shell's centre is the mean energy of the middle 80% of its filled states, over all its element's atoms, and its marks are the means around their 10% and 90% points. Its count includes its share of the bonds, so a formally empty shell has one too.", "Energies are from the Fermi level, and states are counted down to −17 eV. A shell may have gaps between its marks, so its centre is a mean and needn't be a level. Weight in a distant band can pull a mark far out, and the centre too.", "Densities of states are of both spins, and are converged to about 5%, except beside narrow peaks and in dips. Those at the Fermi level are averaged over about 0.1 eV, so beside a steep edge they take in its tail.", "The rest of the states lies in shells that aren't named, such as most elements' outer s, or in no orbital, as between the atoms. Most metals' empty p shells aren't projected on, so their neighbours' counts and shares take in part of that weight.", "These states are calculated without spin–orbit coupling, which would split In 5p.", "The remaining notes are on the crystal's structure and ground state.", "r²SCAN can give a metal moments that are too large, or that the real one lacks, and can choose the wrong order."], "structure": {"cell": {"a": 4.202, "c": 16.554}, "sites": [["Ti", "1a", 0, 0, 0], ["Ti", "1b", 0, 0, 0.5], ["Ti", "2g", 0, 0, 0.2566], ["Ti", "4i", 0, 0.5, 0.1279], ["Ti", "4i", 0, 0.5, 0.3828], ["In", "1c", 0.5, 0.5, 0], ["In", "2h", 0.5, 0.5, 0.2548], ["Al", "1d", 0.5, 0.5, 0.5]], "relaxed_in": "r²SCAN", "starting_structure": "a calculated one from the Alexandria database"}, "values": {"filled_shells": {"Ti 3d": {"electrons_per_atom": 2.9, "centre_eV": -1.46, "lower_mark_eV": -3.2, "upper_mark_eV": -0.4}, "In 5s": {"electrons_per_atom": 1.2, "centre_eV": -6.39, "lower_mark_eV": -7.6, "upper_mark_eV": -3.8}, "In 5p": {"electrons_per_atom": 2.9, "centre_eV": -2.44, "lower_mark_eV": -4.6, "upper_mark_eV": -1.0}, "Al 3p": {"electrons_per_atom": 2.7, "centre_eV": -2.38, "lower_mark_eV": -4.4, "upper_mark_eV": -1.0}}, "states_at_the_fermi_level_per_eV_per_atom": 0.71, "mean_states_per_eV_per_atom_in_ranges_from_the_fermi_level": {"−1.5 to 0 eV": 0.97, "−0.3 to 0 eV": 0.66, "0 to 0.3 eV": 0.77, "0 to 1.5 eV": 1.14}, "shares_at_the_fermi_level_percent": {"Ti 3d": 83, "In 5p": 6, "Al 3p": 2, "the rest": 8}, "states_at_the_fermi_level_per_eV_per_atom_of_its_element": {"Ti 3d": 0.79, "In 5s": 0.018, "In 5p": 0.25, "Al 3p": 0.21}}, "ground_state": {"method": "r²SCAN", "program": "our DFT code", "energy_above_hull_meV_per_atom": 19, "magnetic_order": "ferromagnetic"}, "notes_on_the_results": {"notes": ["Within 1.5 eV of the Fermi level the density of states, per eV and atom and averaged over about 0.1 eV, is highest (1.84) at the upper end of that range. Within 1.5 eV of the Fermi level it is lowest (0.66) at −0.10 eV."]}, "run_times": {"this_property": ["Our DFT code, r²SCAN single point with density of states (16 atoms, 243 k-points, 1,024-point k-mesh for the density of states, spin-polarised): 4.7 min on 16 vCPUs (AMD EPYC).", "Our DFT code, r²SCAN single point with density of states (16 atoms, 676 k-points, 1,024-point k-mesh for the density of states, spin-polarised): 4.9 min on 32 vCPUs (AMD EPYC).", "Our DFT code, r²SCAN single point with density of states, with its SCF unconverged (16 atoms, 676 k-points, 1,024-point k-mesh for the density of states, spin-polarised): 3.7 min on 16 vCPUs (AMD EPYC).", "Together these used 4.9 vCPU-hours."]}}